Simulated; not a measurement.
{"formula": "Gd2UO6", "space_group": "Immm", "property": "refractive index and optical absorption", "method": {"name": "r²SCAN by independent particles, moved to HSE06's gap, without excitons, local fields, phonons or spin–orbit coupling", "program": "dft", "known_error": "We have no test on magnets, and in our tests on 54 other crystals with direct gaps over 1.2 eV, it missed the refractive index measured below the gap by 3% on average."}, "notes": ["Spin–orbit coupling, which is left out, narrows the band gap by an estimated 0.10 eV, and may move the onsets by as much.", "The onsets share the error of HSE06's gap. In our three tests on gaps that end in an empty f level, HSE06 without spin–orbit coupling lay 0 to 1.1 eV above the measured optical gap.", "Coordinates of k are in the reciprocal axes of the conventional cell.", "The remaining notes are on the crystal's structure and ground state.", "The gap in r²SCAN is typically 20 to 30% too narrow, by our tests.", "r²SCAN can choose the wrong magnetic order, or give one to a crystal that really has none."], "structure": {"cell": {"a": 3.853, "b": 5.389, "c": 11.17}, "sites": [["Gd", "4i", 0, 0, 0.3342], ["U", "2a", 0, 0, 0], ["O", "4h", 0, 0.2706, 0.5], ["O", "8l", 0, 0.2388, 0.1544]], "relaxed_in": "r²SCAN", "starting_structure": "a calculated one, made by putting other elements into a structure from the Materials Project or the Crystallography Open Database and relaxing it with the learned potential PET-OMat"}, "values": {"refractive_index_at_long_wavelengths": 2.3, "electronic_permittivity": 5.27, "refractive_index_at_589_nm": 2.39, "refractive_index_at_589_nm_by_polarisation": {"along a": 2.39, "along b": 2.37, "along c": 2.42}, "birefringence_at_long_wavelengths": 0.047, "birefringence_at_589_nm": 0.051, "abbe_number": 17, "onset_of_direct_absorption_at_1_per_μm_eV": 3.68, "onset_above_band_gap_eV": 0.64, "onset_of_direct_absorption_at_10_per_μm_eV": 4.05, "direct_absorption_at_589_nm_per_μm": 0, "efficiency_of_an_ideal_solar_cell_0.5_μm_thick_by_direct_absorption_percent": 1.5}, "ground_state": {"method": "r²SCAN", "program": "dft", "energy_above_hull_meV_per_atom": 0, "magnetic_order": "antiferromagnetic"}, "notes_on_the_results": {"notes": ["Every transition is moved up by 1.31 eV, which makes the least direct gap 3.12 eV, as in HSE06. The band gap in HSE06 is 3.04 eV, and without phonons nothing is absorbed between the two.", "The transition across r²SCAN's least direct gap, at a point near k = (0.43, 0, 0.08), is forbidden or nearly so: its Kane energy 2|p|²/m is under 0.01 eV. No transition at that point up to 3.0 eV higher has a mean Kane energy of 1 eV.", "Direct absorption that is under 1 per μm, but can still matter in a thick piece, begins at the least direct gap of 3.12 eV.", "Some polarisation reaches 1 per μm at 3.40 eV, and at 3.92 eV all of them do, a spread of 0.52 eV. By axis, it is first reached at 3.60 eV along a, 3.92 eV along b and 3.40 eV along c. In between, the strongest absorption falls back to 0.72 per μm, at 3.50 eV.", "Up to 10 eV, the mean ε₂, smoothed by 0.1 eV, has peaks of 7.8 at 4.6 eV, 3.8 at 6.9 eV and 4.4 at 8.9 eV.", "Sunlight (AM1.5G) offers 1.6 mA/cm² above the band gap of 3.04 eV, of which a film 500 nm thick on a mirror, with no reflection at its front, absorbs 0.6 by direct transitions. With only the radiative loss of a perfect absorber with that gap, a film's efficiency would be 1.5%.", "In a magnet one shift for all transitions is crude, and those within an ion's own shell, which colour many such crystals, are missing. If p, d or f levels of uranium form a band edge, spin–orbit coupling mixes them, which can brighten a weak or forbidden transition, though not one that parity forbids, and can shrink the spread between polarisations. r²SCAN misplaces the f levels of Gd and uranium, so the transitions from or to them are unreliable."]}, "run_times": {"this_property": ["HSE06 single point with band energies (9 atoms, 72 k-points, bands at 6 k-points, spin-polarised): 5.0 min on 16 vCPUs (Intel Xeon).", "r²SCAN single point with independent-particle optics, 2 runs (9 atoms, 320 k-points, spin-polarised): 1.9 min (1 k-point for the optics, 50 empty bands) and 10 min (63 empty bands, k·p interpolation between the k-points) on 4 vCPUs (AMD EPYC).", "Together these used 2.1 vCPU-hours."]}}